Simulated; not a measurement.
{"step": "Si2Cl6* → SiCl2SiCl3* + Cl*", "covered_by": "CO*, 10 in the cell, or 8.1 a nm²", "face": "tetragonal MoSi₂(112)", "about": "Part of a network of reactions for the thermal atomic layer deposition of MoSi2 on itself. The slab was cut from the crystal at rev-vdW-DF2's lattice (a = 3.215, c = 7.867 Å), and is 8.3 Å thick, with its lowest 57% of atoms held and Si outermost. In rev-vdW-DF2 it had the lowest surface energy of 19 endings of 9 low-index faces that aren't polar, each in its smallest cell, at chemical potentials midway between those of the film's equilibria with its two neighbouring solids. In rev-vdW-DF2's tests of this slab with Cl, CO and an adatom, a finer k-mesh than the energies' moved an energy of adsorption by up to 0.02 eV (1.8%), a wider cell (where the site was the same) by 0.03 eV (2.3%), and more held layers by 0.09 eV (7.4%), where the percentages are of those energies' mean size. Its outer atoms shift off their symmetric places, in patterns that lie within 0.02 eV a cell of one another. The film is taken to be this form of the crystal, though it may grow in another, or be amorphous.", "method": "Plane-wave PAW DFT in our DFT code. rev-vdW-DF2 made the structures and vibrations, from starts that learned potentials proposed, and r²SCAN+rVV10, optB88-vdW and RPBE are single points on those structures. optB88-vdW is close kin to rev-vdW-DF2, so their agreement shows little. RPBE has no dispersion, so it binds large fragments too weakly, to the slab and to each other. A star marks what is adsorbed. Energies are electronic, with no zero-point energy unless they say so. PET-MAD ran with D3 dispersion. The slab is Mo24Si60, with its lowest 48 atoms held, in a cell of 1.24 nm² by 30 Å, with a dipole correction. Its k-mesh is 2×2 shifted for structures and 3×3 for energies, which are extrapolated from a Gaussian smearing of 0.2 eV. Each energy had a search for lower electronic states. rev-vdW-DF2's also tested for a magnet, and the other methods have spin only where it found one. In a bond or a structure the slab's atoms are marked (s) and the layer's (l), and z is from the slab's highest atom under the layer alone. Atoms count as bonded within 1.22 times the sum of their covalent radii plus 0.1 Å, and hollows of different stacking aren't told apart. Wavenumbers are with the slab held still, so by the reduced mass the stretch of a bond to one of its atoms is too low, by up to about half where that atom is much the lighter. The layer is held still too, so the stretch of a heavy atom's bond to one of its light atoms can be several times too low. The layer's copies are spectators, and whatever the equation names is added to them. Every structure has that same count, which stay whole on the slab but are arranged anew, and its energy is taken against the layer alone, as its own search arranged it, which needn't be the lowest way. What is added can squeeze the spectators into the rest of a small cell, which can cost more than on a wide face at this coverage. Only a metal atom that is added, bare or in a complex, may bond to spectators, and not if one of its ligands is their like. Any other bond to one counts as another species, and so as another step. Whether such a layer would form, or last at a process's temperature, isn't tested here. Each reactant and product is at its lowest found, in a cell of its own with the whole layer. But Si2Cl6* was sought by landing the free molecule, so a lower form may lie behind a barrier. A path may pass through such a form, and the values still count from the given one.", "the_layer_alone_in_rev-vdW-DF2": {"copies_by_their_bonds": {"C to 1 Si": 3, "C to 1 Mo": 3, "C to 2 Si": 2, "C to 2 Si; O to 1 Si": 1, "C to 1 Mo and 1 Si": 1}, "it_rebuilds_the_face": "It moves atoms of the slab by up to about 1.6 Å."}, "search": "The learned potential PET-MAD began 36 scans and 80 guesses with the bonds half made, tried tops in 144 further arrangements of the spectators, and refined the lowest. Another search began from a low pose of Si2Cl6* that DFT had relaxed. DFT tried only the lowest few paths, and a lower one may exist. Moves between sites, of the spectators too, are taken to be faster than the step.", "known_errors": ["Against 15 barriers of small molecules on Ru, Rh, Ir and NiAl, derived from measurements (three are those of functionals that match molecular beams, one of them RPBE), the mean absolute error was 0.41 eV (46% of the mean size) in rev-vdW-DF2, 0.50 (55%) in r²SCAN+rVV10, 0.35 (39%) in optB88-vdW and 0.16 (18%) in RPBE. On average rev-vdW-DF2 put the 7 from the gas 0.56 eV (77%) too low, the 5 splittings on the surface 0.29 eV (31%) too low and the 3 recombinations 0.28 eV (22%) too high. In rev-vdW-DF2, 29 differences between them of over 0.2 eV (0.87 on average) were 58% off, and 86% had the right sign. So rev-vdW-DF2 missed our pass mark (0.2 eV and 25%, with differences under 50% off and 85% right in sign). RPBE met it. Trends between faces are barely tested. No measured case had a halogen, a precursor or a large ligand, or was on Mo or a silicide.", "That check is of clean faces. Among spectators only two values were checked, water's binding among O on Ru and CO's barrier to burning among O on Rh (with 0.44 of a layer, against the measured 0.5), and the mean absolute error was 0.18 eV (20% of the mean size) in rev-vdW-DF2, 0.33 (37%) in r²SCAN+rVV10, 0.18 (21%) in optB88-vdW and 0.27 (30%) in RPBE. These are too few for a pass.", "A lower arrangement may exist. A fragment that is no step's reactant has seldom had such a start.", "Of 161 random states and tops on covered faces, a search twice as long from another seed found one lower by over 0.1 eV for 29 (18%), by 1.12 eV at most, and only a higher one for 25. It found one for 1 of the 2 that had none.", "In 14 random cases with no spin in the narrower cells, VASP's r²SCAN+rVV10 gave the saddles' heights over their two ends within 0.008 eV of this program's on average (1.0% of their mean size), and 0.04 eV at worst."], "outcome": "On the lowest proposed path DFT couldn't converge this step's saddle, so the barrier is only an estimate, which may be too high or too low. The top is no stationary point: DFT relaxed it with its reacting coordinates held where PET-MAD's path was highest, and with springs on any other bond within the adsorbate that was about to part. Its distances from the slab were held too, as a first relaxation slid away from that point or was otherwise unsound. ", "top_above_the_free_molecule_eV": {"clean": {"rev-vdW-DF2": -0.27, "r²SCAN+rVV10": -0.15, "optB88-vdW": -0.43, "RPBE": 1.16}}, "in_rev-vdW-DF2": {"apart": {}, "at_the_top": {"bonds_to_the_slab_Å": {"Cl4–Si(s)": [2.14]}, "own_bonds_Å": {"Cl1–Si2": 2.07, "Si2–Cl3": 2.07, "Si2–Si5": 2.37, "Si5–Cl6": 2.06, "Si5–Cl7": 2.05, "Si5–Cl8": 2.04}, "bader_charge_e": -0.65, "bader_charges_e": {"Cl1": -0.7, "Si2": 1.48, "Cl3": -0.7, "Cl4": -0.7, "Si5": 2.1, "Cl6": -0.71, "Cl7": -0.72, "Cl8": -0.71}, "work_function_eV": {"the_layer_alone": 5.67, "with_it": 5.59}, "moment_of_the_cell_μB": 0.98, "to_the_nearest_spectators_Å": ["Cl4–C(l) 3.14", "Cl7–O(l) 3.14", "Cl4–O(l) 3.17"]}}, "notes": ["In rev-vdW-DF2 the top's layer and slab, relaxed by themselves, lie 0.69 eV below the layer against which the reactant is taken, so no energy or rate is taken from the reactant's state.", "On the clean face, the saddle's mode hardly changes the reacting Cl–Si distance, so it's mainly another motion, such as a turn, a slide or an approach to the slab.", "The two faces' tops are bound in unlike ways, so their difference includes a change of path."], "notes_on_the_results": {"doubts": ["The top, with the layer, moves an atom of the slab by about 1.71 Å, so it doesn't simply lie on the face as that was cut."]}, "run_times": ["a search for a fragment's layers with the learned potential PET-MAD (128 atoms): 5,764 s on 16 vCPUs (AMD EPYC).", "anneals by molecular dynamics, and relaxations with a learned potential, and not DFT (104 atoms): 109 s on one shared H100.", "relaxations with a learned potential, and not DFT (104 atoms): 1 s on one shared H100.", "rev-vdW-DF2 relaxation of a slab in our DFT code, 5 runs (104 atoms): 157 to 776 s each on 16 vCPUs (AMD EPYC, Intel Xeon).", "rev-vdW-DF2 single point on a slab in our DFT code, with a search for lower electronic states, 6 runs (104 to 112 atoms): 34 to 731 s each on 16 vCPUs (AMD EPYC, Intel Xeon).", "a search for a fragment's poses with the learned potential PET-MAD (92 atoms): 610 s on 16 vCPUs (AMD EPYC).", "a search for a step's saddles with the learned potential PET-MAD, 3 runs (92 to 112 atoms): 1,423 to 5,610 s each on 16 vCPUs (AMD EPYC, Intel Xeon).", "a search for a fragment's poses among spectators with the learned potential PET-MAD (112 atoms): 1,003 s on 16 vCPUs (Intel Xeon).", "rev-vdW-DF2 search for a saddle and its ends in our DFT code, with the learned potential PET-MAD choosing the steps, 4 runs (112 atoms): 1,617 to 3,533 s each on 16 vCPUs (AMD EPYC, Intel Xeon).", "r²SCAN+rVV10 single point on a slab in our DFT code, with a search for lower electronic states, 2 runs (104 atoms): 170 to 326 s each on 16 vCPUs (AMD EPYC, Intel Xeon).", "optB88-vdW single point on a slab in our DFT code, with a search for lower electronic states, 2 runs (104 atoms): 47 to 48 s each on 16 vCPUs (AMD EPYC).", "RPBE single point on a slab in our DFT code, with a search for lower electronic states, 2 runs (104 atoms): 48 to 124 s each on 16 vCPUs (AMD EPYC, Intel Xeon).", "rev-vdW-DF2 relaxation of a held top in our DFT code, with the learned potential PET-MAD choosing the steps, 2 runs (112 atoms): 147 to 212 s each on 16 vCPUs (AMD EPYC, Intel Xeon).", "r²SCAN+rVV10 single point on a slab in our DFT code, with a search for lower electronic states, 2 runs (112 atoms): 185 to 212 s each on 32 vCPUs (AMD EPYC).", "optB88-vdW single point on a slab in our DFT code, with a search for lower electronic states, 2 runs (112 atoms): 156 to 254 s each on 32 vCPUs (AMD EPYC, Intel Xeon).", "RPBE single point on a slab in our DFT code, with a search for lower electronic states, 2 runs (112 atoms): 113 to 235 s each on 32 vCPUs (AMD EPYC, Intel Xeon).", "rev-vdW-DF2 force constants of an adsorbate by finite differences in our DFT code, 4 runs (112 atoms): 627 to 1,472 s each on 16 vCPUs (AMD EPYC, Intel Xeon).", "rev-vdW-DF2 single point on a slab in our DFT code, with a search for lower electronic states (112 atoms): 215 s on 32 vCPUs (AMD EPYC)."]}